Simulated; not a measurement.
{"formula": "La4Sb2N", "space_group": "I4/mmm", "property": "Bader charges", "method": {"name": "r²SCAN+rVV10, with Bader's analysis of the density", "program": "our DFT code", "known_error": "In our tests on over 100 crystals, our DFT code's and VASP's mean charges of an element differed by 0.01 e in the median, and by about 0.3 e at most, in perchlorates, where our DFT code's match a calculation with all the electrons."}, "notes": ["Sites are numbered by element in the order of the structure's list, and are given only where an element's atoms differ by 0.05 e or more.", "A Bader charge is not an oxidation state: in a salt it's usually smaller, and in an alloy it also counts how the atoms share the space.", "Our own script averages the atoms' charges, and gives any maximum of the density on a bond between two like atoms of a non-metal or metalloid to those atoms.", "Electrons between the atoms, as in an electride, count as an atom's unless the density has a maximum there.", "The values leave out spin–orbit coupling."], "caution": "The crystal's structure or ground state is in some doubt; see the notes after the results.", "values": {"mean_charges_e": {"La": 1.38, "Sb": -1.86, "N": -1.81}, "charges_of_unlike_sites_e": {"La1": 1.35, "La2": 1.41}, "mean_basin_volumes_Å3": {"La": 24.8, "Sb": 45.5, "N": 14.8}}, "structure": {"cell": {"a": 4.899, "c": 17.076}, "sites": [["La", "4c", 0, 0.5, 0], ["La", "4e", 0, 0, 0.1666], ["Sb", "4e", 0, 0, 0.3588], ["N", "2a", 0, 0, 0]], "relaxed_in": "r²SCAN+rVV10", "starting_structure": "a calculated one from the Alexandria database"}, "ground_state": {"method": "r²SCAN+rVV10", "program": "our DFT code", "energy_above_hull_meV_per_atom": 64, "magnetic_order": "ferromagnetic", "kind_of_order_is_decided_in_this_method": false}, "notes_on_the_results": {"notes": ["The remaining notes are on the crystal's structure and ground state.", "DFT often gives a metal weak moments that the real one lacks, so this one's may not be real."]}, "run_times": {"this_property": ["Our DFT code, r²SCAN+rVV10 single point with Bader charges (7 atoms, 392 k-points, spin-polarised): 71 s on 4 vCPUs (AMD EPYC)."]}}